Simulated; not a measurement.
{"formula": "CsCu2I3", "space_group": "Cmcm", "property": "relaxed structure and ground state", "method": {"name": "vdW-DF-cx", "program": "VASP 6.6.1", "in_general": "The crystal is relaxed with density functional theory in VASP, a plane-wave PAW code, using vdW-DF-cx, a nonlocal van der Waals functional, with spin. DFT starts from a learned potential's guess (PET-MAD or PET-OMat) where that lies near the starting structure, and from the starting structure too where the guess goes far. A few collinear magnetic orders are tried wherever a moment survives, and the relaxation keeps the starting symmetry unless such an order lowers it. All this is at 0 K, for perfectly ordered crystals, without zero-point energy, spin–orbit coupling or a Hubbard U. VASP gives the energies, forces and stresses, and our own optimiser moves the atoms and the cell, with the stress corrected for the finite cutoff.", "caveats": ["Spin–orbit coupling, which is left out, may narrow this gap. In our tests on 207 iodides, pooled over methods from PBE and r²SCAN to hybrids and G₀W₀, it took 0.2 eV off the gap in the median, and up to 0.5."]}, "values": {"volume_Å3_per_atom": 33.45, "density_g_per_cm3": 5.3, "formation_energy_eV_per_atom": -0.619, "band_gap_eV": 1.89, "least_direct_gap_eV": 1.89, "magnetic_order": "none"}, "structure": {"cell": {"a": 10.011, "b": 13.02, "c": 6.159}, "sites": [["Cs", "4c", 0, 0.1613, 0.25], ["Cu", "8e", 0.37, 0, 0], ["I", "4c", 0, 0.6314, 0.25], ["I", "8g", 0.2215, 0.8829, 0.25]], "relaxed_in": "vdW-DF-cx", "starting_structure": "a measured one from the Crystallography Open Database", "before_relaxation": {"space_group": "Cmcm", "cell": {"a": 10.548, "b": 13.172, "c": 6.097}, "sites": [["Cs", "4c", 0, 0.1722, 0.25], ["Cu", "8e", 0.351, 0, 0], ["I", "4c", 0, 0.6204, 0.25], ["I", "8g", 0.217, 0.881, 0.25]]}}, "measured": ["Measured at an unlisted temperature: a = 10.548 Å, b = 13.172 Å and c = 6.097 Å (Jiang et al., RSC Advances, 2023; COD 7246302). The relaxed volume is 5.2% smaller. In the measured cell, the relaxed fractional coordinates put every atom within 0.20 Å of its measured place. One Cu atom's 3 nearest Cu in the measured crystal lie at a mean of 3.08 Å, and in the relaxed one the same atoms lie at a mean of 2.92 Å. Either the calculation or the measurement may be at fault, since published coordinates are often much less sure than the cell."], "notes_on_the_results": {"notes": ["Relaxed CsCu₂I₃: space group Cmcm, 12 atoms in the primitive cell, 33.45 Å³ per atom, 5.30 g/cm³", "Neighbours: Cs has 10 I at 3.84 to 4.25 Å [2 more I at 5.02 Å]. Cu has 3 Cu (1 at 2.60 and 2 at 3.08 Å) and 4 I (2 at 2.63 and 2 at 2.64 Å) [CuI₄ tetrahedron, angles 104 to 121°]. I1 has 4 Cu at 2.64 Å and 2 Cs at 4.09 Å. I2 has 2 Cu at 2.63 Å (72° apart) and 4 Cs (2 at 3.84, 1 at 4.01 and 1 at 4.25 Å).", "DFT ends in this structure both from the starting structure and from a learned potential's guess.", "Formation energy: −0.619 eV per atom, from bcc Cs (space group Im-3m), fcc Cu (space group Fm-3m) and solid I₂ (space group Cmce).", "Magnetism: no moments survive from a start with parallel spins.", "Band gap (vdW-DF-cx): 1.89 eV, direct, at Γ. Spin–orbit coupling, which is left out, may narrow this gap. In our tests on 207 iodides, pooled over methods from PBE and r²SCAN to hybrids and G₀W₀, it took 0.2 eV off the gap in the median, and up to 0.5."]}, "run_times": {"this_calculation": ["VASP, vdW-DF-cx single point, 3 runs (12 atoms): from 70 s (16 k-points, spin-polarised, light settings) to 1.7 min (54 k-points) on 16 vCPUs (AMD EPYC), summing to 4.3 min.", "The learned potential PET-OMat, finite-difference Hessian to precondition DFT's relaxation, 2 runs (12 atoms): 9 s each on 4 vCPUs (Intel Xeon).", "VASP, vdW-DF-cx relaxation, 2 runs (12 atoms): 6.0 min (16 k-points, 5 steps) and 7.3 min (8 k-points, 9 steps) on 16 vCPUs (AMD EPYC).", "VASP, vdW-DF-cx single point with band energies (12 atoms, 24 k-points, bands at 37 k-points): 2.0 min on 16 vCPUs (AMD EPYC).", "Together these used 5.3 vCPU-hours."]}}